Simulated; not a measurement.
{"material": "amorphous Si₉₂Y₈ oxide", "family": "silicate glasses and oxynitrides", "design": {"base": "Si", "second": "Y", "second_percent": 8, "third": null, "third_percent": 0, "fourth": null, "fourth_percent": 0, "nitrogen": 0}, "nominal_atomic_percent": {"O": 66.22, "Si": 31.08, "Y": 2.7}, "method": "One cell of this glass, which learned potentials quenched from the melt and DFT then relaxed. One cell's values scatter about the glass's. Springs kept the hot anions from pairing. So fast a quench leaves more disorder than a real glass has, and the composition may really crystallise or unmix. VASP then calculated the cells in r²SCAN+rVV10 at one k-point, without spin. A cell counts as relaxed if no force is over 0.15 eV/Å. A learned potential proposes how the ions follow a strain or a field, and directions in which it slides are pinned. That can leave one cell's modulus a fifth too high. The moduli are Voigt's averages, an upper bound. Neighbours are counted within 1.32 times the cation's usual distance to its three nearest anions, and their means are over the cations. The mean bond length averages each kind of bond's median. The formation energy is from the elements' crystals and molecules, whose runs had their own cutoff and k-meshes, with no correction. The electrons' responses are plain r²SCAN's. The spectrum is of independent electrons on a finer mesh, with the empty bands raised by HSE06's shift. Tauc's line is fitted where α is 30,000 to 200,000 per cm, and no gap is given where it ends well below the cells' lowest transitions. The index is at 633 nm, from ε∞ in a finite field, with that spectrum's dispersion.", "check_against_measurements": {"summary": "Against measurements on dense films and bulk glasses of oxides and oxynitrides, this method's mean error, and its root-mean-square error in a change, were: density 1% low and 5% (45 cases); Young's modulus 18% low and 21% (29 cases); index 1% high and 3% (34 cases); dielectric constant κ 3% low and 37% (76 cases); Tauc gap 13% low and 23% (31 cases, and 1 with no value). Over amorphous materials of all sorts, they were 1% high and 2% for 50 bond lengths, and 1% high and 13% for 53 coordination numbers. No formation energy or thermal conductivity was compared.", "properties": {"density": {"bar": "met", "least_change_taken_as_resolved": "12%"}, "Young's modulus": {"bar": "missed, with an error in a change of 21% (23% among films), against a bar of 11% and 64% for predicting no change", "least_change_taken_as_resolved": "26%"}, "refractive index": {"bar": "missed, with an error in a change of 4.1% among films, against a bar of 3.5% and 19% for predicting no change", "least_change_taken_as_resolved": "7%"}, "dielectric constant κ": {"bar": "missed, with an error in a change of 37% (45% among films), against a bar of 15% and 90% for predicting no change", "least_change_taken_as_resolved": "57%"}, "Tauc gap": {"bar": "missed, with an error in a change of 23%, against a bar of 9% and 39% for predicting no change", "least_change_taken_as_resolved": "26%"}, "mean bond length": {"bar": "missed, with an error in a change of 2.7% among films, against a bar of 2% and 22% for predicting no change", "least_change_taken_as_resolved": "4%"}, "mean coordination number": {"bar": "missed, with an error in a change of 13% (15% among films), against a bar of 10% and 69% for predicting no change", "least_change_taken_as_resolved": "17%"}}}, "atoms_in_the_cell": {"O": 65, "Si": 31, "Y": 2}, "density_g_per_cm3": 2.563, "youngs_modulus_gpa": 87.109, "mean_coordination": 4.091, "mean_bond_length_angstrom": 1.672, "formation_energy_ev_per_atom": -3.031, "static_dielectric_constant": 4.642, "refractive_index": 1.529, "tauc_gap_ev": 6.807, "bulk_modulus_gpa": 51.041, "shear_modulus_gpa": 35.831, "electronic_dielectric_constant": 2.313, "hse06_gap_between_levels_at_gamma_ev": 6.476, "failures": [], "structure_from_the_learned_potential": {"cubic_cell_side_angstrom": 11.107, "positions_angstrom": {"O": [[8.031, 7.154, 4.087], [10.938, 2.065, 0.522], [7.237, 9.034, 10.74], [0.626, 10.727, 10.787], [6.355, 4.958, 3.914], [3.147, 0.18, 10.291], [1.906, 3.23, 4.446], [3.545, 5.56, 0.878], [10.779, 4.525, 1.664], [0.009, 5.022, 4.399], [5.301, 3.377, 7.73], [10.566, 6.481, 7.545], [2.188, 5.644, 3.312], [5.504, 0.892, 7.334], [6.175, 8.628, 1.917], [8.539, 4.75, 8.411], [10.59, 0.737, 8.042], [6.043, 4.474, 9.832], [5.09, 1.897, 10.013], [2.795, 0.867, 3.712], [10.375, 10.957, 5.678], [10.243, 6.941, 2.795], [5.488, 10.445, 9.2], [10.306, 8.326, 5.044], [7.25, 6.433, 0.051], [3.931, 2.234, 5.715], [2.647, 7.28, 8.053], [4.402, 6.949, 2.854], [4.201, 4.183, 2.961], [7.922, 0.027, 8.207], [5.863, 0.073, 4.591], [8.237, 0.844, 3.774], [9.362, 0.261, 10.401], [2.031, 5.333, 6.08], [3.548, 4.11, 9.655], [10.359, 2.619, 6.229], [9.847, 9.028, 7.503], [6.155, 2.337, 3.063], [8.937, 9.377, 3.161], [0.424, 8.17, 9.292], [2.534, 8.759, 10.465], [6.622, 2.369, 5.552], [4.548, 5.953, 6.763], [6.284, 9.654, 6.752], [2.894, 7.636, 5.485], [6.597, 7.306, 8.758], [10.128, 0.127, 1.872], [1.806, 9.597, 4.054], [5.649, 8.518, 4.564], [8.835, 4.766, 3.39], [2.216, 10.455, 1.535], [7.579, 10.858, 1.539], [8.267, 3.974, 11.018], [10.583, 4.086, 10.052], [4.116, 9.69, 2.962], [1.477, 1.205, 6.088], [1.171, 9.352, 6.528], [1.864, 6.151, 10.178], [6.198, 4.346, 1.364], [8.768, 2.329, 9.017], [1.716, 3.803, 0.291], [9.073, 7.567, 9.585], [3.778, 10.035, 5.812], [7.968, 5.32, 5.894], [5.308, 10.784, 0.544]], "Si": [[4.751, 0.298, 10.271], [2.41, 9.167, 5.51], [1.901, 7.607, 9.46], [5.779, 3.89, 2.844], [2.139, 10.247, 11.036], [5.314, 2.235, 6.527], [7.77, 5.576, 4.321], [10.299, 5.319, 2.969], [6.764, 1.375, 4.23], [9.194, 0.783, 8.88], [4.941, 3.361, 9.355], [6.942, 4.865, 0.063], [3.583, 5.614, 2.491], [10.966, 1.172, 6.483], [10.218, 7.739, 8.455], [2.515, 1.836, 5.002], [7.519, 7.607, 10.017], [10.676, 9.434, 6.178], [0.125, 3.629, 0.374], [6.384, 10.774, 7.908], [5.07, 8.395, 3.056], [6.568, 9.803, 0.875], [3.077, 6.522, 6.66], [2.684, 4.919, 10.778], [5.368, 9.857, 5.429], [2.719, 10.483, 3.049], [8.749, 10.88, 2.633], [1.637, 4.807, 4.592], [10.562, 0.504, 0.353], [9.399, 7.975, 3.761], [9.037, 3.802, 9.598]], "Y": [[6.481, 5.59, 7.585], [9.947, 4.706, 6.63]]}}, "structure_relaxed_by_dft": {"cubic_cell_side_angstrom": 11.06, "positions_angstrom": {"O": [[7.962, 7.109, 4.055], [10.876, 2.051, 0.515], [7.235, 9.032, 10.716], [0.622, 10.677, 10.716], [6.295, 4.896, 3.941], [3.13, 0.208, 10.224], [1.87, 3.213, 4.402], [3.549, 5.528, 0.851], [10.74, 4.506, 1.643], [11.036, 5.006, 4.37], [5.316, 3.371, 7.697], [10.546, 6.462, 7.53], [2.156, 5.623, 3.269], [5.455, 0.874, 7.291], [6.163, 8.594, 1.922], [8.497, 4.759, 8.389], [10.563, 0.733, 8.011], [6.02, 4.484, 9.808], [5.096, 1.906, 9.984], [2.818, 0.872, 3.686], [10.318, 10.905, 5.644], [10.171, 6.916, 2.757], [5.472, 10.402, 9.174], [10.246, 8.264, 5.028], [7.227, 6.428, 0.092], [3.921, 2.261, 5.682], [2.651, 7.25, 8.01], [4.415, 6.874, 2.841], [4.151, 4.124, 2.939], [7.89, 0.042, 8.146], [5.856, 0.047, 4.558], [8.245, 0.868, 3.784], [9.306, 0.251, 10.355], [2.005, 5.302, 6.045], [3.53, 4.096, 9.575], [10.325, 2.61, 6.194], [9.772, 8.99, 7.482], [6.119, 2.295, 3.047], [8.867, 9.342, 3.168], [0.435, 8.169, 9.258], [2.558, 8.728, 10.417], [6.622, 2.347, 5.538], [4.533, 5.914, 6.71], [6.262, 9.593, 6.732], [2.866, 7.599, 5.436], [6.566, 7.303, 8.749], [10.106, 0.097, 1.866], [1.769, 9.585, 4.042], [5.621, 8.451, 4.561], [8.76, 4.733, 3.333], [2.212, 10.44, 1.514], [7.537, 10.856, 1.567], [8.243, 3.965, 10.988], [10.558, 4.072, 9.99], [4.077, 9.606, 2.954], [1.485, 1.187, 6.054], [1.152, 9.305, 6.518], [1.839, 6.125, 10.129], [6.172, 4.335, 1.383], [8.733, 2.331, 8.972], [1.728, 3.765, 0.282], [9.052, 7.526, 9.584], [3.756, 9.994, 5.793], [7.959, 5.288, 5.871], [5.271, 10.75, 0.563]], "Si": [[4.736, 0.313, 10.235], [2.385, 9.132, 5.488], [1.906, 7.583, 9.416], [5.733, 3.846, 2.844], [2.139, 10.214, 10.972], [5.301, 2.232, 6.497], [7.715, 5.53, 4.302], [10.229, 5.295, 2.936], [6.751, 1.355, 4.218], [9.158, 0.783, 8.834], [4.938, 3.363, 9.313], [6.918, 4.861, 0.087], [3.562, 5.569, 2.466], [10.929, 1.161, 6.448], [10.178, 7.717, 8.441], [2.512, 1.838, 4.97], [7.495, 7.594, 10.007], [10.612, 9.382, 6.156], [0.136, 3.607, 0.36], [6.355, 10.724, 7.874], [5.054, 8.329, 3.051], [6.545, 9.784, 0.896], [3.061, 6.488, 6.615], [2.676, 4.895, 10.711], [5.345, 9.8, 5.411], [2.706, 10.442, 3.03], [8.726, 10.848, 2.643], [1.606, 4.788, 4.553], [10.514, 0.487, 0.344], [9.332, 7.935, 3.744], [9.002, 3.799, 9.562]], "Y": [[6.465, 5.602, 7.551], [9.927, 4.684, 6.623]]}}, "run_times": ["melt and quench on the learned potential PET-MAD-S 1.6 (with VASP's single points, to correct its pressure), 6 runs (98 to 101 atoms): 3,933 to 9,292 s each on 4 vCPUs (AMD EPYC, Intel Xeon).", "r²SCAN+rVV10 relaxation in VASP, 6 runs (98 to 101 atoms): 235 to 758 s each on 16 vCPUs (AMD EPYC, Intel Xeon).", "r²SCAN response to a field in VASP, 4 runs (98 to 101 atoms): 746 to 1,738 s each on 16 vCPUs (AMD EPYC, Intel Xeon).", "r²SCAN response to a field in VASP (again, by damped steps, as the Born charges had missed their sum rule), 3 runs (98 to 100 atoms): 1,736 to 2,509 s each on 16 vCPUs (AMD EPYC, Intel Xeon).", "r²SCAN+rVV10 force constants in VASP, 4 runs (98 to 101 atoms): 559 to 653 s each on 16 vCPUs (AMD EPYC, Intel Xeon).", "r²SCAN+rVV10 elastic constants in VASP, 6 runs (98 to 101 atoms): 814 to 1,884 s each on 16 vCPUs (AMD EPYC, Intel Xeon).", "HSE06 levels in VASP, 4 runs (98 to 101 atoms): 147 to 246 s each on 16 vCPUs (AMD EPYC).", "r²SCAN optical spectrum in VASP, 4 runs (98 to 101 atoms): 620 to 735 s each on 16 vCPUs (AMD EPYC)."]}